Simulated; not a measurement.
{"formula": "Cu3CdTi4O12", "space_group": "Im-3", "property": "the electronic and static permittivities, Born charges and optical vibrations at Γ", "method": {"name": "the dielectric response, starting from the crystal as relaxed in r²SCAN", "program": "our DFT code", "run_in": "r²SCAN, with HSE06's ε∞", "as_run": ["Our DFT code calculated the vibrations at Γ and the Born charges in r²SCAN, from the forces and the Berry phases with atoms moved, for the relaxed crystal, in its magnetic order. Perturbation theory here doesn't take that functional with spin, so the electronic permittivity is HSE06's, on the same structure. In our tests HSE06's electronic permittivity was 5% below the measured one in MnO, and 7 to 25% below PBEsol+U's in four oxides."], "by_quantity": ["birefringence: HSE06, on the structure from r²SCAN, of the electrons alone, at long wavelengths; in size", "electronic permittivity: HSE06, on the structure from r²SCAN", "refractive index: HSE06, on the structure from r²SCAN, of the electrons alone, at long wavelengths"], "in_general": "Perturbation theory gives the electronic permittivity and, except in most magnets, the Born charges. Where it can't take the ground state's functional, another stands in. Harmonic vibrations give the ions' part. Against measurements, r²SCAN's electronic permittivity was typically 5% off (HSE06's 2%), at worst 31% high or 66% low, and the top frequency 3%. Across 120 crystals, r²SCAN's static permittivity was typically 4% off below 20, and 21% above. Our DFT code gives the electrons' response and force constants. A repeat uses VASP. Our own scripts take slopes where runs give only forces or Berry phases, impose symmetry and sum rules, find the modes, and apply Gonze and Lee's formulas."}, "notes": ["Our DFT code calculated the vibrations at Γ and the Born charges in r²SCAN, from the forces and the Berry phases with atoms moved, for the relaxed crystal, in its magnetic order. Perturbation theory here doesn't take that functional with spin, so the electronic permittivity is HSE06's, on the same structure. In our tests HSE06's electronic permittivity was 5% below the measured one in MnO, and 7 to 25% below PBEsol+U's in four oxides."], "values": {"electronic_permittivity": "6.01 (in HSE06, on the structure from r²SCAN)", "static_permittivity": 230.8, "refractive_index": "2.451 (in HSE06, on the structure from r²SCAN)", "birefringence": "0 (in HSE06, on the structure from r²SCAN)", "lowest_optical_vibration_at_Γ_in_cm⁻¹": "58 (in r²SCAN)", "highest_vibration_at_Γ_without_the_longitudinal_shift_in_cm⁻¹": "729 (in r²SCAN)", "highest_vibration_at_Γ_with_the_longitudinal_shift_in_cm⁻¹": 778}, "structure": {"cell": {"a": 7.384}, "sites": [["Cu", "6b", 0, 0.5, 0.5], ["Cd", "2a", 0, 0, 0], ["Ti", "8c", 0.25, 0.25, 0.25], ["O", "24g", 0, 0.1782, 0.3047]], "relaxed_in": "r²SCAN", "starting_structure": "a measured one from the Crystallography Open Database"}, "notes_on_the_results": {"notes": ["Electronic permittivity ε∞, with the ions held: 6.01. Well below the gap and above the vibrations, the mean gives a refractive index of 2.451.", "Born charges in e, as means over directions: Cu +1.96 (principal values +1.20, +2.25 and +2.44), Cd +2.70, Ti +6.91, O −3.02 (principal values −5.03, −2.36 and −1.66).", "Static permittivity, with the ions free and the cell held: 231. Of the 225 that the ions add to the mean, 137 comes from the vibration at 58 cm⁻¹ (kinetic energy 60% Cd, 16% O, 13% Cu and 10% Ti) and 57.5 from that at 113 cm⁻¹ (51% Ti, 24% Cu and 15% Cd). The polar vibrations' mean frequency, weighted by what each adds and taken over inverse squares, is 70 cm⁻¹.", "Optical vibrations at Γ, without the longitudinal shift, run from 58 to 729 cm⁻¹, and number 57. The lowest one's kinetic energy is 60% Cd, 16% O, 13% Cu and 10% Ti, and the highest one's 100% O. With the field that a long polar wave brings, the highest frequency in any direction is 778 cm⁻¹, and that vibration's kinetic energy is 71% O and 26% Ti.", "For comparison, the crystal was relaxed again and calculated wholly in PBEsol, with a U of 7 eV on Cu. Its volume there is 0.4% smaller. That gives a mean electronic permittivity of 8.11 and a static one of 258, with the lowest vibration at 54 cm⁻¹."]}, "run_times": {"this_calculation": ["Our DFT code, r²SCAN finite-difference Γ-point phonons with their ground state, 2 runs (40 atoms, spin-polarised): 11 min (54 k-points) and 83 min (250 k-points) on 16 vCPUs.", "Our DFT code, r²SCAN single point with Berry-phase polarisation, 9 runs (40 atoms, 5×5×5 k-mesh, spin-polarised): 3.4 to 10 min each on 16 vCPUs, summing to 64 min.", "Our DFT code, HSE06 single point (40 atoms, 3×3×3 k-mesh, spin-polarised): 66 s on 16 vCPUs (AMD EPYC).", "Our DFT code, HSE06 DFPT permittivity and Born charges with their ground state (40 atoms, 3×3×3 k-mesh, spin-polarised): 7.5 min on 32 vCPUs (AMD EPYC).", "Our DFT code, PBEsol+U single point, 2 runs (40 atoms, 3×3×3 k-mesh, spin-polarised): 18 to 21 s each on 4 vCPUs (Intel Xeon).", "Our DFT code, PBEsol+U single point (40 atoms, 5×5×5 k-mesh, spin-polarised): 26 s on 16 vCPUs (Intel Xeon).", "Our DFT code, PBEsol+U search for the lowest filling of the orbitals (40 atoms, 2×2×2 k-mesh, spin-polarised, light settings): 48 s on 4 vCPUs (Intel Xeon).", "Our DFT code, PBEsol+U relaxation (40 atoms, 3×3×3 k-mesh, spin-polarised, 5 steps): 20 s on 16 vCPUs (Intel Xeon).", "Our DFT code, PBEsol+U single point with band energies, 2 runs (40 atoms, 5×5×5 k-mesh, spin-polarised): 16 s (bands at 6 k-points) and 17 s (bands at 17 k-points) on 16 vCPUs (Intel Xeon).", "Our DFT code, PBEsol+U DFPT Γ-point phonons, permittivity and Born charges with their ground state (40 atoms, 54 k-points, 96-point k-mesh for the field's response in a reduced basis, spin-polarised): 25 min on 32 vCPUs (Intel Xeon).", "Together these used 60 vCPU-hours."]}}